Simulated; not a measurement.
{"formula": "AgCu2PuCl8", "space_group": "P-1", "property": "relaxed structure and formation energy", "method": {"name": "r²SCAN+U+rVV10 (U = 3 eV on Cu)", "program": "dft", "known_error": "On oxides, oxysalts and halides of mono- and divalent Cu in our tests, each left out of the fit of its elements' energies, it missed measured formation enthalpies by 0.02 eV per atom on average."}, "notes": ["A learned potential took the relaxation's first steps, and DFT finished it. No distortion of lower symmetry was looked for, except any that an order of spins or orbitals brings, so the crystal may be unstable against one.", "The values with spin–orbit coupling rest on a further run, with no atom moved and the spins started along c. All the others leave it out. With Pa to Cm we haven't tested the coupling's effect on the formation energy against measurement, and it can differ much between functionals and between programs.", "The hull is built from a list of measured and predicted phases of these elements, in the same method. Most of those were relaxed by a learned potential and then loosely by DFT, which in a few left the potential's cell as it was.", "The energies of the metals with a U, and of O₂, F₂ and Cl₂, each have a shift that is fitted to measured formation enthalpies.", "The density takes Pu's mass number as 244.", "A label such as Cl1 counts that element's sites, in the structure's order.", "Our list of phases has no other structure of this formula, so none was compared.", "A partly filled 5f shell has several states in r²SCAN, and a calculation can end in one that is up to 0.1 eV per atom above the lowest, with another gap and another ranking of the magnetic orders.", "The moments on plutonium are the spins alone, without the orbital moment, which opposes the spin and is usually as large or larger. The real moments on plutonium, and their order, may be quite different, or they may vanish.", "Plutonium has no stable isotope, so this crystal is radioactive.", "r²SCAN+U+rVV10 can choose the wrong magnetic order, or give one to a crystal that really has none."], "caution": "Some of these results are doubtful; see the notes after them.", "structure": {"cell": {"a": 6.178, "b": 6.635, "c": 7.784, "alpha": 72.19, "beta": 89, "gamma": 74.71}, "sites": [["Ag", "1a", 0, 0, 0], ["Cu", "2i", 0.4345, 0.3702, 0.1722], ["Pu", "1b", 0, 0, 0.5], ["Cl", "2i", 0.0994, 0.2292, 0.6866], ["Cl", "2i", 0.0903, 0.2769, 0.1988], ["Cl", "2i", 0.4085, 0.7456, 0.5399], ["Cl", "2i", 0.4201, 0.7338, 0.064]], "relaxed_in": "r²SCAN+U+rVV10 (U = 3 eV on Cu)", "before_relaxation": {"source": "a calculated one from the Alexandria database", "space_group": "P-1", "cell": {"a": 6.584, "b": 6.886, "c": 8.007, "alpha": 72.59, "beta": 88.29, "gamma": 78.24}, "sites": [["Ag", "1a", 0, 0, 0], ["Cu", "2i", 0.4591, 0.3698, 0.1809], ["Pu", "1b", 0, 0, 0.5], ["Cl", "2i", 0.1139, 0.197, 0.7012], ["Cl", "2i", 0.1509, 0.2455, 0.2265], ["Cl", "2i", 0.3583, 0.7386, 0.5599], ["Cl", "2i", 0.3756, 0.7213, 0.0487]]}}, "values": {"formation_energy_eV_per_atom": -1.231, "energy_above_hull_meV_per_atom": 59, "band_gap_eV": 0.3, "gap_is_direct": false, "least_direct_gap_eV": 0.32, "density_g_per_cm3": 4.33, "volume_Å3_per_atom": 24.36, "magnetic_order": "ferrimagnetic", "kind_of_order_is_decided_in_this_method": false, "net_moment_μB_per_formula_unit": 1.0, "formation_energy_with_spin_orbit_eV_per_atom": -1.239, "band_gap_with_spin_orbit_eV": 0.28, "dimensions_of_bonding": 3, "is_polar": false, "nearest_neighbours_Å": {"Cu–Cl": 2.25, "Pu–Cl": 2.58, "Ag–Cl": 2.61}, "neighbours": {"Ag": "6 Cl (2 at 2.61, 2 at 2.68 and 2 at 2.90 Å) [AgCl₆ octahedron, uneven bonds, angles 84 to 96°]", "Cu": "4 Cl (1 at 2.25, 2 at 2.28 and 1 at 2.36 Å) and 1 Cu at 2.94 Å [CuCl₄ tetrahedron, angles 99 to 127°]", "Pu": "6 Cl (2 at 2.58, 2 at 2.60 and 2 at 2.65 Å) [PuCl₆ octahedron, angles 87 to 93°]", "Cl1": "1 Pu at 2.58 Å and 1 Ag at 2.61 Å", "Cl2": "1 Cu at 2.36 Å, 1 Pu at 2.65 Å and 1 Ag at 2.90 Å", "Cl3": "1 Cu at 2.28 Å and 1 Pu at 2.60 Å", "Cl4": "2 Cu at 2.25 and 2.28 Å (81° apart) and 1 Ag at 2.68 Å"}, "shortest_distances_of_other_pairs_Å": {"Ag–Pu": 3.89}, "lowest_mixture_of_other_formulas": [{"formula": "CuCl2", "space_group": "C2/m", "share_of_atoms": 0.5, "formation_energy_eV_per_atom": -0.754, "structure_is_from": "the Materials Project"}, {"formula": "PuCl3", "space_group": "P6_3/m", "share_of_atoms": 0.333, "formation_energy_eV_per_atom": -2.43, "structure_is_from": "the Materials Project"}, {"formula": "AgCl", "space_group": "Fm-3m", "share_of_atoms": 0.167, "formation_energy_eV_per_atom": -0.617, "structure_is_from": "the Materials Project"}], "energy_above_that_mixture_meV_per_atom": 59}, "notes_on_the_results": {"notes": ["The crystal's relaxation moved far from the starting structure.", "Through its 6 Cl, Ag shares edges with 2 Pu, and corners with 6 Cu. Through its 4 Cl, Cu shares an edge with 1 Cu, and corners with 3 Ag and 2 Pu. Through its 6 Cl, Pu shares edges with 2 Ag, and corners with 4 Cu.", "The formation energy is relative to fcc Ag, Cu's fitted energy, distorted δ-Pu (not its usual form, antiferromagnetic in r²SCAN+rVV10, unlike the real metal) and Cl₂'s fitted energy.", "The magnetic order is undecided, since the lowest states are too close to rank with confidence.", "The gap depends on the order: in r²SCAN+U+rVV10 and on the same k-points, another state, with opposed spins and no net moment, has a gap that is 0.17 eV wider.", "Occupations of the d shells' natural orbitals, out of 1 for each spin, with U = 3 eV on Cu: Cu, majority 1.00 × 2, 0.99 × 3 and minority 1.00 × 2, 0.99 × 2, 0.73.", "The electrons with a U may settle in several states, and this is the lowest that a search found in this cell.", "Both edges of the gap belong to the minority spin. Its gap is called direct or indirect in the zone of the magnetic cell, which is twice as large as the crystal's primitive cell and folds its bands. r²SCAN puts the filled 5f levels of plutonium too high and the empty ones too low, so the real gap may be much wider than r²SCAN's, as it was by 1.5 to 2 eV in our tests of three dioxides.", "Spin–orbit coupling changes the gap by at most a third, and on average narrows the direct gaps by under a third of the least one, so the bands are taken not to be inverted by it."]}, "run_times": {"relaxation_and_ground_state": ["The learned potential PET-OMat, first guess at the structure, which DFT may not use (12 atoms): 9 s on 4 vCPUs (Intel Xeon).", "r²SCAN+U+rVV10 single point, 26 runs (spin-polarised): from 21 s (24 atoms, 12 k-points, light settings) to 7.5 min (24 atoms, 72 k-points) on 16 vCPUs, summing to 40 min.", "r²SCAN+U+rVV10 search for the lowest filling of the orbitals, 2 runs (spin-polarised, light settings): 2.8 min (24 atoms, 6 k-points) and 5.9 min (12 atoms, 8 k-points) on 4 vCPUs (Intel Xeon).", "r²SCAN+U+rVV10 relaxation, 2 runs (12 atoms, spin-polarised): 76 s (72 k-points, 2 steps) and 11 min (60 k-points, 11 steps) on 16 vCPUs.", "r²SCAN+U+rVV10 single point with band energies, 3 runs (24 atoms, spin-polarised): from 2.0 min (24 k-points, bands at 14 k-points) to 16 min (72 k-points, bands at 141 k-points) on 16 vCPUs (Intel Xeon), summing to 27 min.", "r²SCAN+U+rVV10+SOC single point with band energies (24 atoms, 24 k-points, bands at 14 k-points): 89 min on 16 vCPUs (Intel Xeon).", "r²SCAN+U+rVV10+SOC single point with band energies (24 atoms, 24 k-points, with a search for the band edges over many further k-points): 1.9 h on 32 vCPUs (Intel Xeon).", "Together these used 108 vCPU-hours."]}}